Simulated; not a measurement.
{"film": "amorphous Ga–Zn oxide (Ga:Zn = 1:2)", "defect": "an oxygen vacancy", "series": "Oxygen vacancies in amorphous Ga–Zn oxide (Ga:Zn = 1:2), from site to site", "method": "Plane-wave PAW DFT in our DFT code, at the one k-point (¼, ¼, ¼) and at the film's own fixed lattice. r²SCAN found the structures, with the middle of a smooth cutoff at 330 eV in the searches and then at 540 eV. HSE06, DD-PBE0 and HISS are single points at those structures, at 510 eV. DD-PBE0 has 1/ε∞ = 0.302 of exact exchange, by the film's calculated ε∞, and HISS is a double range-separated hybrid. An even number of electrons was relaxed without spin, and then tested for a lower magnetic state in r²SCAN, but in the hybrids only at saddles with a narrow gap. \"HSE06, relaxed\" is no single point, but has each structure converged again in HSE06. At each charge DFT relaxed starting structures about the site, and for a full shell that stayed there a learned potential proposed more. The lowest form at the site was taken, which needn't be the lowest in the cell. Where hops were searched, it then settled, step by step, into any lower minimum that it reaches with its electrons kept, either over less than 0.2 eV or, if that minimum is no hop away, by a way no higher than its lowest hop. Values are for the settled form unless they say otherwise. A vacancy lies at that O site of the perfect film which is left over when all O are matched to those by the least movement, so it can move while trapped electrons stay on some of the same metals. An ionised one often settles at another site, and its main level then includes that move. Annealing, which wasn't done, would let an ionised one find lower sites and the glass close up further about it, and so raise its levels. A formation energy has the Fermi level at the conduction edge, counts O from ½O₂ and H from ½H₂ at rest, and has Kumagai and Oba's correction for a charge's images. A level (q/q′) is the Fermi level at which those charges tie. Levels are counted from the same method's conduction edge in the perfect cell, with its atoms at rest, so a negative one is in the gap and a positive one in the band. That edge is at Γ, from a 2×2×2 mesh. Electrons that spread over more than a quarter of the atoms are the band's, and give no value. Atoms' shares and charges, lengths and harmonic wavenumbers are r²SCAN's. A free energy adds the ideal gas and three modes for each atom that comes or goes, and no other change in the film's vibrations or edges. To see whether the glass itself had relaxed, each full shell's form was undone, with any missing O put back in the best of up to 25 holes. A form one hop away wasn't, and may include such a gain. It's the end of one of the lowest few hops, and others may end lower. In, Ga and Zn count as bonded to O within 2.65, 2.35 and 2.5 Å, and to H within 2.45, 2.2 and 2.25. A bond to O is broken or made if it passes that by 0.15 Å on both sides. Coordinates are in Å from the O, the vacant site, the H or the middle of two H.", "film's_making": "The film is modelled by 7 cubic, periodic and stoichiometric cells of 156 atoms, with no surface and no hydrogen of their own. A learned potential cooled each from a melt, at 30 K/ps from 1,900 to 700 K, at no pressure. Most compositions were cooled more slowly, but those like this one then tend to crystallise. 1 more of this film's cells was dropped for beginning to crystallise. r²SCAN relaxed the cells to zero pressure, though a cube keeps a shear stress of about 1 GPa, and aged them: it put a vacancy (neutral, and +2) or a proton at each O, or a hydride beside each metal atom, relaxed, undid that and relaxed again, and kept any form that was over 0.04 eV lower with no O–O or metal–metal bond. A wider search can still find lower ones. A sputtered or ALD film isn't made so, and its structure may differ.", "known_errors": "At 34 sites r²SCAN's search was repeated with twice the effort and another seed. Of their 60 forms, 49 kept their energy within 0.05 eV. Seven came out lower, by up to 0.4 eV (about 30% of r²SCAN's gap), and four higher, by up to 0.75. Forms in five compositions were relaxed again in cells eight times as large, in r²SCAN at the lower cutoff and with no new search. Some bare vacancies then gave their electrons to the band, and fell by 0.4 to 1.5 eV (30% of r²SCAN's gap or more), so the small cell can hold forms that a film wouldn't. They were all three neutral ones whose filled level lay within 0.3 eV of the conduction edge, three of 13 from there to 0.7, and seven of nine at +1 within 0.6, but none of 13 deeper forms. With electrons kept at the defect, 39 levels moved by 0.05 eV (root mean square; 4% of that gap), and 81 formation energies by 0.06, but 20 others, in which more than five atoms move over 0.5 Å, by 0.18 (15%). At the same structures, 16 r²SCAN levels differed in VASP by 0.04 eV, and 40 formation energies by 0.07 (root mean squares; 3 and 5% of the gap). From each method's conduction edge, 29 levels lay on average 0.57 eV higher in r²SCAN than in the RPA with G₀W₀'s edge, and 0.40 higher in HSE06 (19 and 14% of G₀W₀'s gap). DD-PBE0's and HISS's differed from the RPA's by 2 and 5% of it (root mean squares), though their gaps are 17% wider. Where the ionised vacancy barely stays at its site, how far it settles depends on the search. ", "lab_check": "We found no measured thermodynamic level or formation energy of this defect in an amorphous film, so those and their trends with composition are unchecked. In crystalline ZnO, each method makes the vacancy deep, with no stable +1 charge, as is observed. Its filled level's depth there was 32% (1.0 eV) less than its absorption peak's energy in HSE06, which misses our bar of 0.8 eV, and 9 to 11% less in DD-PBE0 and HISS. With no bar set, 53 neutral vacancies' filled levels in amorphous InGaZnO₄ were compared with the mean optical depths of states in two sorts of transistor, which were put down to vacancies only by comparison with DFT. On average HSE06's were 17 and 31% too shallow, DD-PBE0's 36 and 13% too deep, and HISS's within 15%. HSE06's gap of amorphous InGaZnO₄ is 21% under measured ones, and DD-PBE0's and HISS's are 8 to 9% over.", "cell": {"atoms": "Ga24 Zn48 O84", "side_Å": 12.56, "film's_density_g/cm³": 5.14}, "site": "cell 4, site 104 (Zn4), an O that was chosen at random, apart from its cell's others", "that_O_in_the_perfect_film": {"its_metals_(and_how_many_O_each_has)": "Zn at 1.90 Å (4 O), Zn at 1.92 Å (4 O), Zn at 1.95 Å (3 O), Zn at 2.04 Å (4 O)", "Bader_charge_e": -1.29, "electron's_potential_energy_over_the_mean_at_O_eV": -0.07, "atoms_within_3.5_Å_xyz": "O 0.00 0.00 0.00; Zn 0.87 0.00 1.69; Zn 1.21 -0.55 -1.39; Zn -1.86 0.09 0.59; Zn -0.13 1.87 -0.81; O 0.70 1.13 -2.41; O -2.01 1.93 0.17; O -0.14 1.41 2.54; O 2.92 0.41 -0.84; O -2.54 -1.53 1.23; O 1.48 -2.33 -1.95; O 1.57 -1.55 2.59"}, "cell's_gap_eV": {"r²SCAN": 1.69, "HSE06": 2.92, "DD-PBE0": 4.14, "HISS": 3.82, "HSE06, relaxed": 2.95}, "calculated_static_permittivity_in_the_correction": 10.6, "charges": [{"charge": "+2", "starting_structures": "28, of which 2 went to another place or bonding", "film's_change": {"furthest_move": "Zn by 1.52 Å", "move_over_0.5_Å": "6 Zn and 3 O", "bonds_broken": "1 Ga–O and 4 Zn–O", "bonds_made": "9 Zn–O"}, "atoms_within_3.5_Å_xyz": "O 1.77 0.60 -0.12; Zn 1.04 0.03 1.62; Zn 1.27 -0.48 -1.63; Zn -2.10 0.36 1.13; O -0.46 0.97 2.24; O 0.92 1.09 -2.60; O -2.20 1.99 0.32; Zn 1.26 2.46 -1.15; O -2.52 -1.43 1.47; Zn -0.87 2.82 1.53; O 1.43 -2.28 -1.97; O 1.59 -1.55 2.55; O 0.42 -3.41 0.58", "formation_energy_eV": {"r²SCAN": 3.57, "HSE06": 4.01, "DD-PBE0": 5.06, "HISS": 4.91, "HSE06, relaxed": 4.02}, "of_which_the_images'_correction_in_r²SCAN_eV": 0.43}, {"charge": "+1", "starting_structures": "7, of which 2 gave electrons to the conduction band", "trapped_electrons": {"of_the_highest_filled_level": "Zn with 3 O has 24% (and gains 0.33 e), Zn with 3 O has 23% (and gains 0.29 e)", "closest_of_those_metals": "Zn–Zn at 2.67 Å, against 3.15 in the perfect film"}, "film's_change": {"furthest_move": "Zn by 1.68 Å", "move_over_0.5_Å": "3 Zn and 2 O", "bonds_broken": "3 Zn–O", "bonds_made": "5 Zn–O"}, "trapped_electrons'_Kohn–Sham_level_eV": {"r²SCAN": -1.07, "HSE06": -1.78, "DD-PBE0": -2.88, "HISS": -2.39}, "formation_energy_eV": {"r²SCAN": 4.01, "HSE06": 4.21, "DD-PBE0": 4.8, "HISS": 4.87}, "of_which_the_images'_correction_in_r²SCAN_eV": 0.09}, {"charge": "0", "starting_structures": "35, of which 5 gave electrons to the conduction band", "trapped_electrons": {"of_the_highest_filled_level": "Zn with 3 O has 15% (and gains 0.42 e), Zn with 3 O has 14% (and gains 0.44 e), Zn with 2 O has 12% (and gains 0.34 e)", "closest_of_those_metals": "Zn–Zn at 2.48 Å, against 2.94 in the perfect film"}, "film's_change": {"furthest_move": "Zn by 1.64 Å", "move_over_0.5_Å": "3 Zn and 1 O", "bonds_broken": "2 Zn–O", "bonds_made": "3 Zn–O"}, "atoms_within_3.5_Å_xyz": "Zn -1.38 0.10 0.42; Zn 1.02 -0.34 -0.97; Zn 0.85 -0.05 1.51; O 0.82 1.12 -2.33; O -2.07 1.86 0.31; O -0.06 1.32 2.55; O -2.44 -1.42 1.16; O 2.93 0.41 -0.83; O 1.37 -2.12 -1.83; Zn 1.30 2.62 -1.15; Zn -0.97 2.79 1.63; O 1.52 -1.56 2.59", "trapped_electrons'_Kohn–Sham_level_eV": {"r²SCAN": -1.21, "HSE06": -2.0, "DD-PBE0": -3.08, "HISS": -2.58, "HSE06, relaxed": -1.99}, "formation_energy_eV": {"r²SCAN": 3.34, "HSE06": 3.21, "DD-PBE0": 3.32, "HISS": 3.6, "HSE06, relaxed": 3.2}}], "level_(+2/0)_from_the_conduction_edge_eV": {"r²SCAN": -0.12, "HSE06": -0.4, "DD-PBE0": -0.87, "HISS": -0.66, "HSE06, relaxed": -0.41}, "stable_charge_at_the_conduction_edge,_before_any_hop": {"r²SCAN": "0", "HSE06": "0", "DD-PBE0": "0", "HISS": "0", "HSE06, relaxed": "0"}, "those_methods_agree_on_it": true, "levels_with_every_charge_at_the_chosen_site_eV": {"(+2/+1)": {"r²SCAN": 0.44, "HSE06": 0.21, "DD-PBE0": -0.27, "HISS": -0.05}, "(+1/0)": {"r²SCAN": -0.67, "HSE06": -1.0, "DD-PBE0": -1.48, "HISS": -1.27}}, "correlation_energy_U_there,_the_second_electron's_level_less_the_first's_eV": {"r²SCAN": -1.11, "HSE06": -1.21, "DD-PBE0": -1.21, "HISS": -1.22}, "notes": ["At charge +1, relaxing in HSE06 led to another structure, with a move of 0.6 Å, so that has no value."], "note_on_the_runs": "A run of rough relaxations has up to four, with the time of all and the steps of the longest.", "run_times": ["rough r²SCAN relaxations of a search, in our DFT code, 39 runs (155 to 156 atoms): 64 to 1,895 s each on 4 vCPUs (AMD EPYC, Intel Xeon).", "relaxations with a learned potential, and not DFT, 2 runs (155 atoms): 4 to 5 s each on one shared H100.", "r²SCAN relaxation and single point, in our DFT code, 4 runs (155 to 156 atoms): 260 to 750 s each on 8 vCPUs (AMD EPYC, Intel Xeon).", "single points in HSE06, DD-PBE0, HISS, with the search for lower states, in our DFT code, 4 runs (155 to 156 atoms): 38 to 121 s each on one H100.", "HSE06 relaxation and single point, in our DFT code, 4 runs (155 to 156 atoms): 20 to 57 s each on one H100.", "the molecule O₂ in each method, in our DFT code (2 atoms): 43 s on one H200.", "r²SCAN force constants by finite differences, in our DFT code (156 atoms): 162 s on 8 vCPUs (AMD EPYC).", "single points in r²SCAN, HSE06, DD-PBE0, HISS, with the search for lower states, in our DFT code (156 atoms): 116 s on one H100.", "single points in HSE06, with the search for lower states, in our DFT code (156 atoms): 33 s on one H100."]}